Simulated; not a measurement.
{"property": "XPS core-level shifts at a defect", "host": "zinc-blende GaAs", "formula": "GaAs", "space_group": "F-43m", "defect": "As on a site of Ga next to an interstitial H", "symbol": "As_Ga–H_i(-1)", "charge": -1, "series": ["Core-level shifts of the host's atoms around an interstitial guest next to As on a site of Ga in zinc-blende GaAs"], "method": "Every value is calculated by DFT, and not measured, in the plane-wave PAW program VASP 6.6.1. The cell has 216 sites, on a lattice from r²SCAN in our DFT code, with one mean-value k-point, a cutoff of 410 eV, a finer grid for the density than usual and the PAW files As_GW, Ga_GW and H. The Ga that gets a hole has Ga_d_GW instead, whose d shell is in the valence, both with the hole and without, but not in the relaxation or the table of atoms. The start is the lowest state of this charge in an earlier search of many sites, shapes and spins, in r²SCAN and HSE06. Its relaxation is in the meta-GGA r²SCAN, as a closed shell. That state's bonds, charges and core levels are used to choose at most three atoms, within 5.5 Å of the defect. On that structure, r²SCAN, the screened hybrid HSE06 and the GGA PBEsol give each one's binding energy as the difference of two total energies (ΔSCF), without and with a whole core hole. Its electron leaves the cell, the valence electrons relax, and the atoms and the other core electrons are held. The hole has no spin, and there is no spin–orbit coupling. Such an energy holds a constant of the PAW file, so only its shift is given, from a reference in the same supercell. Our own code aligns each cell with the perfect one by its far atoms' core levels, and takes out the potential of a charged defect's images, as Kumagai and Oba's point charges (Phys. Rev. B 89, 195205) in the crystal's calculated static permittivity. Bader charges are from critic2, with the smooth valence density summed in the whole density's basins, so they can differ from all-electron ones. The warm-ups start from neutral atoms' density, which in a charged cell draws a harmless warning from VASP's mixer (BRMIX).", "definitions": "A positive shift is to a higher binding energy. It's that between two peaks of one sample, with one Fermi level, in the limit of few defects. A defect that moves the Fermi level also moves all the peaks together, which isn't counted. A charged defect's own potential is counted, with no screening by free carriers or by a nearby defect of the other sign. The initial-state part is from the Kohn–Sham core level in the ground state, and the screening part is the rest, which is negative where the electrons screen the hole better than at the reference. The final state is the one that an SCF with a closed shell reached, and there are no satellites, widths or intensities. Few atoms lie beside a dilute defect, so a shift doesn't show that its peak could be seen. A small v is a vacancy.", "lab_check": "This method missed its lab check, whose mark was a mean miss of 25%. On 36 shifts of a host's atom with one or two known bonds changed, r²SCAN's mean miss was 0.63 eV, or 56% of the measured shifts' mean size (59% in HSE06 and 52% in PBEsol). Of the 34 that were measured at 0.3 eV or more, it gave 33 the right sign and 1 almost no shift, but it gave the smaller shift of Si–H in silicon the wrong sign. All are lines of O, C, Si, Ge or As, so no metal's line was checked, and none was measured at a lone defect in a bulk crystal. They are of the same bond at a surface, at an interface or in a film, where its strain, screening and charge differ. Our shift was too large in 13 of the 14 where our defect was charged (mostly O–H), and too small in 15 of the 22 where it was neutral. On 6 shifts between two forms of a guest, mostly in heavily doped or implanted samples, r²SCAN's mean miss was 2.55 eV (89%), with every sign right. Most of that miss is from two shifts in SiO₂ between forms of opposite charge, which it made about 2.5 times too large.", "known_error": "In our tests in r²SCAN, a cell about twice as large moved 35 shifts at 16 charged defects by a mean 0.02 eV (1.5% of their mean size) and at most 0.08, and 12 shifts at 6 neutral ones by a mean 0.04 eV (6%) and at most 0.15, at a deep defect in silicon. A cutoff of 600 eV with harder PAW files for the light elements moved 20 shifts by a mean 0.01 eV (0.7%). Like atoms' core levels in the perfect cells differ by up to 0.04 eV, and mostly by under 0.01, so a shift of under 0.1 eV means little. Searching 61 defects again, with three times the random moves, found a lower state at 7 of their 183 stable charges (4%).", "notes": ["H has no core level.", "With one k-point, atoms that should be alike beside a deep defect in silicon can differ in their places and shifts, and the most shifted of them is the one given. This host's narrow gap probably gives it the same error.", "This PAW file for As freezes the shallow 3d shell that holds the hole, which can put its shifts off, above all beside O or F. "], "lines": [{"line": "As 3d", "atom": "As2", "which": "an As that is bonded to H, and is part of the defect itself, on no site of As's own or sharing one", "neighbours_in_r²SCAN": "1 H at 1.57 Å and 4 As at 2.57 to 2.96 Å", "Bader_charge_in_r²SCAN_e": 0.45, "against": "the line of As in the perfect crystal", "note": "With the hole the far atoms feel only part of the charge that they do of a hole in the perfect crystal (61% in PBEsol). So some charge may have fallen towards that hole, or another final state may lie close by, and this shift is less sure.", "shift_eV": {"r²SCAN": 0.12, "HSE06": 0.17, "PBEsol": 0.05}, "agreement_between_methods": "The three methods don't settle the sign, as at least one is within 0.1 eV of zero. They span 0.12 eV, or 106% of their mean size.", "parts_in_r²SCAN_eV": {"initial_state": 0.09, "screening": 0.03}, "alignment_and_images_included_in_r²SCAN_eV": -0.16, "reference_sites_in_r²SCAN": [{"neighbours": "4 Ga at 2.45 Å", "Bader_charge_e": -0.67}]}, {"line": "As 3d", "atom": "As9", "which": "of the As at and around the defect, the one with the largest initial-state shift, which is on or near a site of its own, 3.0 Å from the nearest part of the defect", "neighbours_in_r²SCAN": "3 Ga at 2.41 Å and 1 As at 2.96 Å", "Bader_charge_in_r²SCAN_e": -0.61, "against": "the line of As in the perfect crystal", "shift_eV": {"r²SCAN": -0.9, "HSE06": -0.92, "PBEsol": -0.8}, "agreement_between_methods": "The three methods agree on the sign. They span 0.12 eV, or 14% of their mean size.", "parts_in_r²SCAN_eV": {"initial_state": -0.86, "screening": -0.04}, "alignment_and_images_included_in_r²SCAN_eV": -0.15, "reference_sites_in_r²SCAN": [{"neighbours": "4 Ga at 2.45 Å", "Bader_charge_e": -0.67}]}, {"line": "Ga 2p", "atom": "Ga19", "which": "of the Ga at and around the defect, the one with the largest initial-state shift, which is on or near a site of its own, 4.5 Å from the nearest part of the defect", "neighbours_in_r²SCAN": "4 As at 2.41 to 2.48 Å", "Bader_charge_in_r²SCAN_e": 0.66, "against": "the line of Ga in the perfect crystal", "shift_eV": {"r²SCAN": -0.37, "HSE06": -0.37, "PBEsol": -0.33}, "agreement_between_methods": "The three methods agree on the sign. They span 0.04 eV, or 11% of their mean size.", "parts_in_r²SCAN_eV": {"initial_state": -0.35, "screening": -0.02}, "alignment_and_images_included_in_r²SCAN_eV": -0.14, "reference_sites_in_r²SCAN": [{"neighbours": "4 As at 2.45 Å", "Bader_charge_e": 0.67}]}], "structure_in_r²SCAN": {"shape": "One H lies between the sites, with 1 As at 1.57 Å. One As lies 0.59 Å from a 4-fold site of Ga, with 1 H at 1.57 Å and 4 As at 2.57 to 2.96 Å. Those two atoms are 1.57 Å apart.", "largest_force_eV_per_Å": 0.03, "triplet_above_the_closed_shell_at_this_structure_and_k_point_eV": 0.75, "nearest_and_most_shifted_atoms": {"columns": "atom, x, y and z (Å from the defect's middle), Bader charge (e), and initial-state shift (eV; As 3d and Ga 2p) from its own site in the perfect crystal, or for one of the defect's own atoms from its reference. The initial-state shifts of Ga are rough here, with the d shell frozen, which has moved them by up to 0.6 eV, or more than their size", "rows": ["H1 0.453 -0.453 0.453 -0.32 –", "As2 -0.453 0.453 -0.453 +0.45 +0.09", "As3 0.763 -0.763 -2.369 -0.58 -0.34", "As4 0.764 2.369 0.763 -0.58 -0.34", "As5 -2.369 -0.764 0.763 -0.58 -0.34", "Ga6 2.086 -2.086 -0.821 +0.68 -0.25", "Ga7 -0.821 -2.086 2.086 +0.68 -0.25", "Ga8 2.087 0.821 2.086 +0.68 -0.25", "As9 -2.164 2.165 -2.165 -0.61 -0.86", "As10 0.622 -0.622 3.455 -0.66 -0.16", "As11 0.622 -3.456 0.622 -0.66 -0.16", "As12 3.456 -0.622 0.622 -0.66 -0.16", "Ga13 -0.807 3.674 2.062 +0.67 -0.24", "Ga14 -3.674 0.807 2.062 +0.67 -0.24", "Ga15 -0.807 -2.062 -3.674 +0.67 -0.24", "Ga16 2.062 0.807 -3.675 +0.67 -0.24", "Ga17 -3.600 3.600 -0.874 +0.66 -0.37", "Ga18 -0.874 3.600 -3.600 +0.66 -0.37", "Ga19 -3.600 0.874 -3.600 +0.66 -0.37"]}, "primitive_cell_Å": ["2.8340 -2.8341 0.0000", "-2.8340 0.0000 -2.8340", "2.8340 2.8341 0.0000"], "supercell_matrix": [[3, 6, 3], [3, 0, 3], [3, 0, -3]], "nearest_image_Å": 17}, "run_times": ["r²SCAN relaxation in VASP, with core levels and a triplet's single point (217 atoms): 838 s on 16 vCPUs (AMD EPYC).", "r²SCAN relaxation of the perfect cell in VASP, with core levels (216 atoms): 655 s on 16 vCPUs (AMD EPYC).", "r²SCAN single point in VASP, and its Bader charges in critic2, 2 runs (216 to 217 atoms): 976 to 1,191 s each on 16 vCPUs (AMD EPYC, Intel Xeon).", "r²SCAN single points without a core hole and with each, in VASP, from a semilocal warm-up, 4 runs (216 to 217 atoms): 730 to 1,692 s each on 16 vCPUs (AMD EPYC).", "HSE06 single point without a core hole, in VASP, from a semilocal warm-up, 4 runs (216 to 217 atoms): 1,531 to 2,666 s each on 16 vCPUs (AMD EPYC).", "HSE06 single point with a core hole, in VASP, from a semilocal warm-up, 5 runs (216 to 217 atoms): 1,613 to 2,286 s each on 16 vCPUs (AMD EPYC, Intel Xeon).", "PBEsol single points without a core hole and with each, in VASP, from a semilocal warm-up, 4 runs (216 to 217 atoms): 390 to 847 s each on 16 vCPUs (AMD EPYC).", "PBEsol single point without a core hole, in VASP, from a semilocal warm-up (216 atoms): 140 s on 16 vCPUs (Intel Xeon)."]}